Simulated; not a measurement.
{"material": "amorphous Si₀.₈Tm₀.₂O₁.₉ on 4H-SiC", "family": "amorphous insulators on GaN and silicon carbide", "design": {"channel": "4H-SiC", "host": "Si", "guest": "Tm", "share": 0.2, "nitrogen": 0}, "what": "one periodic stack of amorphous Si₀.₈Tm₀.₂O₁.₉ and 4H-SiC(0001), with two interfaces", "formula": "Tm8C120H24O88Si152", "method": "Quenched from the melt with the learned potential PET-MAD, and partly relaxed in r²SCAN (our DFT code) with the channel's inner planes held. The barriers use this stack's line-up, HSE06 edges for the channel, and dielectric-dependent PBE0 edges for the vibrating glass. The channel is two mirrored halves, whose backs are capped with hydrogen and face each other across a gap.", "check_against_measurements": {"summary": "Barriers for holes were compared with 18 photoemission values from three groups, mostly of simple oxides on GaN. A change of insulator within one group's values was 0.63 eV off, against 1.03 eV for predicting no change, but among the metal oxides alone it was hardly better than predicting no change. Barriers for electrons failed the same check (1.6 eV off, no better than no change), and oxynitrides, the interface's own dipole and the other properties are unchecked.", "properties": {"barrier for holes": {"bar": "missed, with an error in a change of 0.63 eV, where 0.5 was allowed and predicting no change gives 1.03", "least_change_taken_as_resolved": "0.65 eV"}}, "failed": {"barrier for electrons": "an error in a change of 1.63 eV, against a bar of 0.50 and 1.60 for predicting no change"}}, "known_limit": "Against 12 measured cases on GaN and SiC, ten of this method's conduction edges were within about 0.8 eV, as often high as low. MgO's was about 3 eV too low, and that of an oxide of Al and Ti 1.5 eV too high. So a change in the barrier for electrons between insulators was no better than predicting none. Where our DFT code holds a lanthanide's 4f shell in the core, it uses pslibrary's PAW files with an added f projector. That projector was set by agreement with VASP, so a repeat in VASP isn't wholly independent.", "caveats": ["The learned potential treated Tm as Lu. DFT has Tm with its 4f shell in the core, so the edges leave out any 4f levels.", "By our own rule, a cell is partly crystallised if its cations' strongest Bragg peak is over half a perfect crystal's. Glassy ones have 0.15 to 0.4 of it, and some lie between.", "The hybrid's gaps of these glasses can miss those of real films by about 2 eV either way. Silica's is 9.9 eV against a measured 8.9 (Afanas'ev and Stesmans, 2000), and MgO's barriers on GaN are 2.3 eV for holes and 0.1 for electrons, against a measured 1.2 and 2.8 (Supardan and colleagues, 2019)."], "against_photoemission": "This very pair wasn't compared. In the check's SiO₂ on 4H-SiC, the insulator's conduction edge over the channel's valence edge is 0.13 eV above one group's measured value, and the barrier for holes is 0.88 eV above one group's measured value. This design may miss by another amount.", "quench_ps": 13.8, "partly_crystallised": false, "strongest_bragg_peak_of_the_cations": 0.197, "barriers_ev": {"electrons": 2.223, "holes": 3.048}, "r2scan_gap_at_one_k_point_ev": 3.056, "largest_force_left_ev_angstrom": 0.104, "structure_from_learned_potential": {"lattice_angstrom": [[9.228, 5.328, 0.0], [-9.228, 5.328, 0.0], [0.0, 0.0, 46.708]], "sites_fractional": [["Si", 0.0054, 0.5078, 0.5863], ["Si", 0.1754, 0.8423, 0.587], ["Si", 0.0018, 0.0021, 0.5874], ["Si", 0.1679, 0.3356, 0.5881], ["Si", 0.3347, 0.6694, 0.5873], ["Si", 0.3369, 0.1713, 0.5855], ["Si", 0.4992, 0.4989, 0.5866], ["Si", 0.668, 0.8289, 0.5869], ["Si", 0.5117, 0.004, 0.5874], ["Si", 0.672, 0.337, 0.5849], ["Si", 0.8401, 0.6697, 0.5854], ["Si", 0.8377, 0.1703, 0.5862], ["C", 0.1706, 0.673, 0.5732], ["C", 0.343, 0.0058, 0.5741], ["C", 0.1683, 0.1692, 0.5734], ["C", 0.3346, 0.5014, 0.5736], ["C", 0.5038, 0.8348, 0.5738], ["C", 0.5039, 0.3364, 0.5727], ["C", 0.6688, 0.6642, 0.5736], ["C", 0.8335, 0.0001, 0.5738], ["C", 0.6718, 0.17, 0.5727], ["C", 0.8377, 0.5028, 0.5723], ["C", 0.0057, 0.8379, 0.5733], ["C", 0.0033, 0.338, 0.5741], ["Si", 0.1672, 0.6678, 0.5328], ["Si", 0.3351, 0.0007, 0.533], ["Si", 0.1666, 0.1672, 0.533], ["Si", 0.3332, 0.4999, 0.5331], ["Si", 0.5006, 0.8336, 0.5331], ["Si", 0.5004, 0.3341, 0.5324], ["Si", 0.6666, 0.666, 0.5328], ["Si", 0.833, 0.9998, 0.5331], ["Si", 0.6673, 0.1668, 0.5325], ["Si", 0.8342, 0.5004, 0.5322], ["Si", 0.0013, 0.8343, 0.5328], ["Si", 0.0007, 0.3342, 0.5331], ["C", 0.1667, 0.5, 0.5194], ["C", 0.3333, 0.8333, 0.5194], ["C", 0.1667, 1.0, 0.5194], ["C", 0.3333, 0.3333, 0.5194], ["C", 0.5, 0.6667, 0.5194], ["C", 0.5, 0.1667, 0.5194], ["C", 0.6667, 0.5, 0.5194], ["C", 0.8333, 0.8333, 0.5194], ["C", 0.6667, 1.0, 0.5194], ["C", 0.8333, 0.3333, 0.5194], ["C", 0.0, 0.6667, 0.5194], ["C", 0.0, 0.1667, 0.5194], ["Si", 0.1667, 0.5, 0.4789], ["Si", 0.3333, 0.8333, 0.4789], ["Si", 0.1667, 1.0, 0.4789], ["Si", 0.3333, 0.3333, 0.4789], ["Si", 0.5, 0.6667, 0.4789], ["Si", 0.5, 0.1667, 0.4789], ["Si", 0.6667, 0.5, 0.4789], ["Si", 0.8333, 0.8333, 0.4789], ["Si", 0.6667, 1.0, 0.4789], ["Si", 0.8333, 0.3333, 0.4789], ["Si", 0.0, 0.6667, 0.4789], ["Si", 0.0, 0.1667, 0.4789], ["C", 0.1667, 0.6667, 0.4654], ["C", 0.3333, 0.0, 0.4654], ["C", 0.1667, 0.1667, 0.4654], ["C", 0.3333, 0.5, 0.4654], ["C", 0.5, 0.8333, 0.4654], ["C", 0.5, 0.3333, 0.4654], ["C", 0.6667, 0.6667, 0.4654], ["C", 0.8333, 0.0, 0.4654], ["C", 0.6667, 0.1667, 0.4654], ["C", 0.8333, 0.5, 0.4654], ["C", 0.0, 0.8333, 0.4654], ["C", 0.0, 0.3333, 0.4654], ["Si", 0.1667, 0.6667, 0.425], ["Si", 0.3333, 0.0, 0.425], ["Si", 0.1667, 0.1667, 0.425], ["Si", 0.3333, 0.5, 0.425], ["Si", 0.5, 0.8333, 0.425], ["Si", 0.5, 0.3333, 0.425], ["Si", 0.6667, 0.6667, 0.425], ["Si", 0.8333, 0.0, 0.425], ["Si", 0.6667, 0.1667, 0.425], ["Si", 0.8333, 0.5, 0.425], ["Si", 0.0, 0.8333, 0.425], ["Si", 0.0, 0.3333, 0.425], ["C", 1.0, 0.5, 0.4116], ["C", 0.1667, 0.8333, 0.4116], ["C", 0.0, 0.0, 0.4116], ["C", 0.1667, 0.3333, 0.4116], ["C", 0.3333, 0.6667, 0.4116], ["C", 0.3333, 0.1667, 0.4116], ["C", 0.5, 0.5, 0.4116], ["C", 0.6667, 0.8333, 0.4116], ["C", 0.5, 1.0, 0.4116], ["C", 0.6667, 0.3333, 0.4116], ["C", 0.8333, 0.6667, 0.4116], ["C", 0.8333, 0.1667, 0.4116], ["Si", 1.0, 0.5, 0.3711], ["Si", 0.1667, 0.8333, 0.3711], ["Si", 0.0, 0.0, 0.3711], ["Si", 0.1667, 0.3333, 0.3711], ["Si", 0.3333, 0.6667, 0.3711], ["Si", 0.3333, 0.1667, 0.3711], ["Si", 0.5, 0.5, 0.3711], ["Si", 0.6667, 0.8333, 0.3711], ["Si", 0.5, 1.0, 0.3711], ["Si", 0.6667, 0.3333, 0.3711], ["Si", 0.8333, 0.6667, 0.3711], ["Si", 0.8333, 0.1667, 0.3711], ["C", 0.1667, 0.6667, 0.3576], ["C", 0.3333, 0.0, 0.3576], ["C", 0.1667, 0.1667, 0.3576], ["C", 0.3333, 0.5, 0.3576], ["C", 0.5, 0.8333, 0.3576], ["C", 0.5, 0.3333, 0.3576], ["C", 0.6667, 0.6667, 0.3576], ["C", 0.8333, 0.0, 0.3576], ["C", 0.6667, 0.1667, 0.3576], ["C", 0.8333, 0.5, 0.3576], ["C", 0.0, 0.8333, 0.3576], ["C", 0.0, 0.3333, 0.3576], ["H", 0.1667, 0.6667, 0.3347], ["H", 0.3333, 0.0, 0.3347], ["H", 0.1667, 0.1667, 0.3347], ["H", 0.3333, 0.5, 0.3347], ["H", 0.5, 0.8333, 0.3347], ["H", 0.5, 0.3333, 0.3347], ["H", 0.6667, 0.6667, 0.3347], ["H", 0.8333, 0.0, 0.3347], ["H", 0.6667, 0.1667, 0.3347], ["H", 0.8333, 0.5, 0.3347], ["H", 0.0, 0.8333, 0.3347], ["H", 0.0, 0.3333, 0.3347], ["Si", 0.0005, 0.5032, 0.0003], ["Si", 0.1629, 0.8421, 0.9974], ["Si", 0.9972, 0.998, 0.9973], ["Si", 0.1511, 0.3286, 0.9994], ["Si", 0.3323, 0.6737, 0.001], ["Si", 0.3402, 0.1722, 0.0011], ["Si", 0.4869, 0.5068, 0.9992], ["Si", 0.6644, 0.84, 0.0003], ["Si", 0.4974, 0.0015, 0.0017], ["Si", 0.6658, 0.3341, 0.0017], ["Si", 0.8136, 0.656, 0.9991], ["Si", 0.8281, 0.168, 0.0012], ["C", 0.165, 0.6748, 0.0121], ["C", 0.3298, 0.0007, 0.0138], ["C", 0.1649, 0.1665, 0.0114], ["C", 0.3203, 0.4986, 0.0133], ["C", 0.4987, 0.8362, 0.0149], ["C", 0.501, 0.3442, 0.0133], ["C", 0.657, 0.6698, 0.0132], ["C", 0.835, 0.0031, 0.013], ["C", 0.6626, 0.1676, 0.015], ["C", 0.8328, 0.502, 0.0135], ["C", 0.9899, 0.8286, 0.011], ["C", 0.9928, 0.3341, 0.0144], ["Si", 0.1664, 0.6689, 0.0534], ["Si", 0.3323, 0.9993, 0.054], ["Si", 0.166, 0.1664, 0.0531], ["Si", 0.3309, 0.4993, 0.0538], ["Si", 0.5, 0.8336, 0.0545], ["Si", 0.5003, 0.336, 0.0539], ["Si", 0.6649, 0.6673, 0.0537], ["Si", 0.8342, 0.0003, 0.0537], ["Si", 0.6662, 0.1669, 0.0547], ["Si", 0.8338, 0.5007, 0.054], ["Si", 0.998, 0.8321, 0.0528], ["Si", 0.9988, 0.3335, 0.0543], ["C", 0.1667, 0.5, 0.0673], ["C", 0.3333, 0.8333, 0.0673], ["C", 0.1667, 1.0, 0.0673], ["C", 0.3333, 0.3333, 0.0673], ["C", 0.5, 0.6667, 0.0673], ["C", 0.5, 0.1667, 0.0673], ["C", 0.6667, 0.5, 0.0673], ["C", 0.8333, 0.8333, 0.0673], ["C", 0.6667, 1.0, 0.0673], ["C", 0.8333, 0.3333, 0.0673], ["C", 0.0, 0.6667, 0.0673], ["C", 0.0, 0.1667, 0.0673], ["Si", 0.1667, 0.5, 0.1078], ["Si", 0.3333, 0.8333, 0.1078], ["Si", 0.1667, 1.0, 0.1078], ["Si", 0.3333, 0.3333, 0.1078], ["Si", 0.5, 0.6667, 0.1078], ["Si", 0.5, 0.1667, 0.1078], ["Si", 0.6667, 0.5, 0.1078], ["Si", 0.8333, 0.8333, 0.1078], ["Si", 0.6667, 1.0, 0.1078], ["Si", 0.8333, 0.3333, 0.1078], ["Si", 0.0, 0.6667, 0.1078], ["Si", 0.0, 0.1667, 0.1078], ["C", 0.1667, 0.6667, 0.1213], ["C", 0.3333, 0.0, 0.1213], ["C", 0.1667, 0.1667, 0.1213], ["C", 0.3333, 0.5, 0.1213], ["C", 0.5, 0.8333, 0.1213], ["C", 0.5, 0.3333, 0.1213], ["C", 0.6667, 0.6667, 0.1213], ["C", 0.8333, 0.0, 0.1213], ["C", 0.6667, 0.1667, 0.1213], ["C", 0.8333, 0.5, 0.1213], ["C", 0.0, 0.8333, 0.1213], ["C", 0.0, 0.3333, 0.1213], ["Si", 0.1667, 0.6667, 0.1617], ["Si", 0.3333, 0.0, 0.1617], ["Si", 0.1667, 0.1667, 0.1617], ["Si", 0.3333, 0.5, 0.1617], ["Si", 0.5, 0.8333, 0.1617], ["Si", 0.5, 0.3333, 0.1617], ["Si", 0.6667, 0.6667, 0.1617], ["Si", 0.8333, 0.0, 0.1617], ["Si", 0.6667, 0.1667, 0.1617], ["Si", 0.8333, 0.5, 0.1617], ["Si", 0.0, 0.8333, 0.1617], ["Si", 0.0, 0.3333, 0.1617], ["C", 1.0, 0.5, 0.1751], ["C", 0.1667, 0.8333, 0.1751], ["C", 0.0, 0.0, 0.1751], ["C", 0.1667, 0.3333, 0.1751], ["C", 0.3333, 0.6667, 0.1751], ["C", 0.3333, 0.1667, 0.1751], ["C", 0.5, 0.5, 0.1751], ["C", 0.6667, 0.8333, 0.1751], ["C", 0.5, 1.0, 0.1751], ["C", 0.6667, 0.3333, 0.1751], ["C", 0.8333, 0.6667, 0.1751], ["C", 0.8333, 0.1667, 0.1751], ["Si", 1.0, 0.5, 0.2156], ["Si", 0.1667, 0.8333, 0.2156], ["Si", 0.0, 0.0, 0.2156], ["Si", 0.1667, 0.3333, 0.2156], ["Si", 0.3333, 0.6667, 0.2156], ["Si", 0.3333, 0.1667, 0.2156], ["Si", 0.5, 0.5, 0.2156], ["Si", 0.6667, 0.8333, 0.2156], ["Si", 0.5, 1.0, 0.2156], ["Si", 0.6667, 0.3333, 0.2156], ["Si", 0.8333, 0.6667, 0.2156], ["Si", 0.8333, 0.1667, 0.2156], ["C", 0.1667, 0.6667, 0.2291], ["C", 0.3333, 0.0, 0.2291], ["C", 0.1667, 0.1667, 0.2291], ["C", 0.3333, 0.5, 0.2291], ["C", 0.5, 0.8333, 0.2291], ["C", 0.5, 0.3333, 0.2291], ["C", 0.6667, 0.6667, 0.2291], ["C", 0.8333, 0.0, 0.2291], ["C", 0.6667, 0.1667, 0.2291], ["C", 0.8333, 0.5, 0.2291], ["C", 0.0, 0.8333, 0.2291], ["C", 0.0, 0.3333, 0.2291], ["H", 0.1667, 0.6667, 0.252], ["H", 0.3333, 0.0, 0.252], ["H", 0.1667, 0.1667, 0.252], ["H", 0.3333, 0.5, 0.252], ["H", 0.5, 0.8333, 0.252], ["H", 0.5, 0.3333, 0.252], ["H", 0.6667, 0.6667, 0.252], ["H", 0.8333, 0.0, 0.252], ["H", 0.6667, 0.1667, 0.252], ["H", 0.8333, 0.5, 0.252], ["H", 0.0, 0.8333, 0.252], ["H", 0.0, 0.3333, 0.252], ["Si", 0.4143, 0.9407, 0.7035], ["O", 0.5511, 0.511, 0.7914], ["O", 0.0461, 0.736, 0.6639], ["Si", 0.4381, 0.7341, 0.8869], ["O", 0.4288, 0.0945, 0.7127], ["O", 0.7306, 0.9806, 0.6614], ["O", 0.4196, 0.3996, 0.7273], ["O", 0.5482, 0.0149, 0.6225], ["O", 0.5693, 0.757, 0.8074], ["Tm", 0.3494, 0.4934, 0.7616], ["O", 0.4671, 0.1152, 0.9168], ["O", 0.2589, 0.257, 0.7904], ["Tm", 0.6865, 0.2231, 0.7229], ["Si", 0.641, 0.6521, 0.8108], ["Tm", 0.2996, 0.1889, 0.7047], ["Si", 0.7179, 0.2373, 0.8558], ["O", 0.8124, 0.5142, 0.924], ["O", 0.6781, 0.3403, 0.6198], ["O", 0.5765, 0.9693, 0.7099], ["Si", 0.2781, 0.3373, 0.8234], ["Si", 0.2362, 0.5937, 0.8326], ["O", 0.6775, 0.3343, 0.967], ["Tm", 0.8646, 0.6728, 0.7033], ["O", 0.8602, 0.2167, 0.855], ["O", 0.0489, 0.8663, 0.9117], ["O", 0.5841, 0.091, 0.8691], ["O", 0.9034, 0.3126, 0.7108], ["O", 0.4045, 0.321, 0.8363], ["O", 0.1925, 0.8639, 0.6217], ["O", 0.4573, 0.5191, 0.9643], ["O", 0.8591, 0.9083, 0.7258], ["O", 0.0427, 0.9925, 0.8045], ["O", 0.8234, 0.4984, 0.663], ["Si", 0.4046, 0.2018, 0.9342], ["O", 0.0058, 0.9896, 0.9618], ["O", 0.1624, 0.3339, 0.623], ["O", 0.2564, 0.7425, 0.8178], ["O", 0.1682, 0.8754, 0.9623], ["O", 0.6603, 0.7983, 0.6213], ["Si", 0.1418, 0.7524, 0.7339], ["O", 0.0656, 0.4715, 0.835], ["O", 0.4741, 0.668, 0.9154], ["O", 0.1704, 0.4605, 0.7402], ["O", 0.5192, 0.0029, 0.9671], ["O", 0.9646, 0.3837, 0.9156], ["O", 0.9642, 0.1589, 0.7525], ["O", 0.1893, 0.0322, 0.6668], ["Si", 0.9924, 0.2935, 0.8331], ["O", 0.6807, 0.6227, 0.7329], ["Tm", 0.5294, 0.2965, 0.8018], ["Si", 0.933, 0.866, 0.8259], ["O", 0.3399, 0.8985, 0.6711], ["Si", 0.1138, 0.9627, 0.9403], ["O", 0.0777, 0.144, 0.7025], ["O", 0.7489, 0.6072, 0.966], ["O", 0.6884, 0.2028, 0.6652], ["O", 0.0242, 0.5857, 0.7245], ["O", 0.8034, 0.7384, 0.8878], ["Si", 0.9991, 0.0602, 0.7319], ["O", 0.5987, 0.8201, 0.8734], ["O", 0.2986, 0.3248, 0.6657], ["O", 0.6654, 0.8652, 0.9651], ["Tm", 0.6384, 0.799, 0.7167], ["Si", 0.4099, 0.3274, 0.6416], ["O", 0.1058, 0.311, 0.965], ["O", 0.6864, 0.4193, 0.7086], ["Si", 0.6701, 0.8035, 0.6558], ["O", 0.5249, 0.3744, 0.9298], ["O", 0.7476, 0.2185, 0.7642], ["Si", 0.9432, 0.6137, 0.6405], ["Tm", 0.306, 0.5437, 0.6564], ["Si", 0.7134, 0.7733, 0.8642], ["Si", 0.5256, 0.0237, 0.9002], ["O", 0.8077, 0.1512, 0.9661], ["O", 0.4811, 0.4775, 0.6227], ["O", 0.0171, 0.4988, 0.9654], ["O", 0.1255, 0.2634, 0.8405], ["O", 0.069, 0.8358, 0.7197], ["O", 0.32, 0.6282, 0.8632], ["O", 0.2968, 0.5, 0.8125], ["Si", 0.5628, 0.8463, 0.7802], ["O", 0.9966, 0.0034, 0.6217], ["O", 0.3444, 0.1887, 0.6206], ["O", 0.1635, 0.7737, 0.7688], ["O", 0.8183, 0.7346, 0.805], ["O", 0.9335, 0.2266, 0.8022], ["O", 0.5163, 0.7112, 0.673], ["Si", 0.0693, 0.4137, 0.9434], ["O", 0.4576, 0.9154, 0.7839], ["O", 0.2969, 0.0245, 0.7941], ["O", 0.8315, 0.9093, 0.8445], ["O", 0.3497, 0.6878, 0.9662], ["Si", 0.8403, 0.1492, 0.7739], ["O", 0.3973, 0.8561, 0.8962], ["Si", 0.6838, 0.4596, 0.946], ["O", 0.0185, 0.8286, 0.851], ["Si", 0.8897, 0.4689, 0.9003], ["O", 0.856, 0.6679, 0.6204], ["O", 0.382, 0.1749, 0.9681], ["O", 0.3273, 0.6683, 0.6212], ["Si", 0.5927, 0.4454, 0.7332], ["O", 0.8341, 0.1722, 0.6218], ["O", 0.2324, 0.1202, 0.9261], ["Si", 0.9684, 0.7653, 0.8841], ["Si", 0.6822, 0.3447, 0.6545], ["O", 0.6301, 0.6253, 0.8452], ["O", 0.1457, 0.4969, 0.6846], ["O", 0.7267, 0.9726, 0.7752], ["Si", 0.6925, 0.0859, 0.6428], ["O", 0.7636, 0.3662, 0.8788], ["O", 0.6549, 0.0235, 0.9192], ["O", 0.0058, 0.5299, 0.6215], ["O", 0.7736, 0.7651, 0.6742], ["Si", 0.3825, 0.59, 0.9439], ["Si", 0.0596, 0.4517, 0.715], ["Si", 0.1803, 0.0793, 0.7841], ["O", 0.5266, 0.3238, 0.6633], ["Si", 0.1983, 0.893, 0.6563], ["O", 0.5776, 0.3292, 0.7572], ["Si", 0.6632, 0.0098, 0.9531], ["Si", 0.2906, 0.8606, 0.7918], ["O", 0.3035, 0.8021, 0.7226], ["Tm", 0.0664, 0.1488, 0.6549], ["O", 0.6758, 0.2752, 0.8258], ["O", 0.2269, 0.4936, 0.9284], ["O", 0.1465, 0.0706, 0.7498], ["O", 0.4975, 0.7264, 0.7543], ["O", 0.9937, 0.6263, 0.8852]]}, "structure_after_r2scan": {"lattice_angstrom": [[9.228, 5.328, 0.0], [-9.228, 5.328, 0.0], [0.0, 0.0, 46.708]], "sites_fractional": [["Si", 0.0024, 0.5029, 0.5858], ["Si", 0.175, 0.8375, 0.5863], ["Si", 0.003, 0.0053, 0.5891], ["Si", 0.1674, 0.3357, 0.5872], ["Si", 0.3339, 0.6671, 0.5868], ["Si", 0.3346, 0.1665, 0.5845], ["Si", 0.4963, 0.4945, 0.5867], ["Si", 0.6666, 0.8263, 0.5864], ["Si", 0.5093, 0.0014, 0.5866], ["Si", 0.6699, 0.335, 0.5884], ["Si", 0.8399, 0.6679, 0.5859], ["Si", 0.8362, 0.1684, 0.5861], ["C", 0.1684, 0.6683, 0.5728], ["C", 0.3409, 0.0021, 0.5732], ["C", 0.1677, 0.1685, 0.5732], ["C", 0.3347, 0.5005, 0.5732], ["C", 0.5029, 0.8327, 0.5734], ["C", 0.5036, 0.3336, 0.5732], ["C", 0.6679, 0.6612, 0.5738], ["C", 0.833, 0.9985, 0.5742], ["C", 0.6708, 0.1702, 0.5734], ["C", 0.8345, 0.4994, 0.573], ["C", 0.0054, 0.8384, 0.5743], ["C", 0.0013, 0.3349, 0.5735], ["Si", 0.1667, 0.6669, 0.5327], ["Si", 0.3349, 0.0001, 0.5327], ["Si", 0.1662, 0.1669, 0.533], ["Si", 0.3335, 0.4997, 0.5329], ["Si", 0.5005, 0.8332, 0.533], ["Si", 0.5012, 0.3339, 0.5328], ["Si", 0.6664, 0.665, 0.5329], ["Si", 0.8332, 0.9995, 0.5333], ["Si", 0.6673, 0.1676, 0.5329], ["Si", 0.833, 0.4993, 0.5328], ["Si", 0.0013, 0.8348, 0.5334], ["Si", 0.0002, 0.3336, 0.5329], ["C", 0.1667, 0.5, 0.5194], ["C", 0.3333, 0.8333, 0.5194], ["C", 0.1667, 1.0, 0.5194], ["C", 0.3333, 0.3333, 0.5194], ["C", 0.5, 0.6667, 0.5194], ["C", 0.5, 0.1667, 0.5194], ["C", 0.6667, 0.5, 0.5194], ["C", 0.8333, 0.8333, 0.5194], ["C", 0.6667, 1.0, 0.5194], ["C", 0.8333, 0.3333, 0.5194], ["C", 0.0, 0.6667, 0.5194], ["C", 0.0, 0.1667, 0.5194], ["Si", 0.1667, 0.5, 0.4789], ["Si", 0.3333, 0.8333, 0.4789], ["Si", 0.1667, 1.0, 0.4789], ["Si", 0.3333, 0.3333, 0.4789], ["Si", 0.5, 0.6667, 0.4789], ["Si", 0.5, 0.1667, 0.4789], ["Si", 0.6667, 0.5, 0.4789], ["Si", 0.8333, 0.8333, 0.4789], ["Si", 0.6667, 1.0, 0.4789], ["Si", 0.8333, 0.3333, 0.4789], ["Si", 0.0, 0.6667, 0.4789], ["Si", 0.0, 0.1667, 0.4789], ["C", 0.1667, 0.6667, 0.4654], ["C", 0.3333, 0.0, 0.4654], ["C", 0.1667, 0.1667, 0.4654], ["C", 0.3333, 0.5, 0.4654], ["C", 0.5, 0.8333, 0.4654], ["C", 0.5, 0.3333, 0.4654], ["C", 0.6667, 0.6667, 0.4654], ["C", 0.8333, 0.0, 0.4654], ["C", 0.6667, 0.1667, 0.4654], ["C", 0.8333, 0.5, 0.4654], ["C", 0.0, 0.8333, 0.4654], ["C", 0.0, 0.3333, 0.4654], ["Si", 0.1667, 0.6667, 0.425], ["Si", 0.3333, 0.0, 0.425], ["Si", 0.1667, 0.1667, 0.425], ["Si", 0.3333, 0.5, 0.425], ["Si", 0.5, 0.8333, 0.425], ["Si", 0.5, 0.3333, 0.425], ["Si", 0.6667, 0.6667, 0.425], ["Si", 0.8333, 0.0, 0.425], ["Si", 0.6667, 0.1667, 0.425], ["Si", 0.8333, 0.5, 0.425], ["Si", 0.0, 0.8333, 0.425], ["Si", 0.0, 0.3333, 0.425], ["C", 1.0, 0.5, 0.4116], ["C", 0.1667, 0.8333, 0.4116], ["C", 0.0, 0.0, 0.4116], ["C", 0.1667, 0.3333, 0.4116], ["C", 0.3333, 0.6667, 0.4116], ["C", 0.3333, 0.1667, 0.4116], ["C", 0.5, 0.5, 0.4116], ["C", 0.6667, 0.8333, 0.4116], ["C", 0.5, 1.0, 0.4116], ["C", 0.6667, 0.3333, 0.4116], ["C", 0.8333, 0.6667, 0.4116], ["C", 0.8333, 0.1667, 0.4116], ["Si", 1.0, 0.5, 0.3711], ["Si", 0.1667, 0.8333, 0.3711], ["Si", 0.0, 0.0, 0.3711], ["Si", 0.1667, 0.3333, 0.3711], ["Si", 0.3333, 0.6667, 0.3711], ["Si", 0.3333, 0.1667, 0.3711], ["Si", 0.5, 0.5, 0.3711], ["Si", 0.6667, 0.8333, 0.3711], ["Si", 0.5, 1.0, 0.3711], ["Si", 0.6667, 0.3333, 0.3711], ["Si", 0.8333, 0.6667, 0.3711], ["Si", 0.8333, 0.1667, 0.3711], ["C", 0.1667, 0.6667, 0.3576], ["C", 0.3333, 0.0, 0.3576], ["C", 0.1667, 0.1667, 0.3576], ["C", 0.3333, 0.5, 0.3576], ["C", 0.5, 0.8333, 0.3576], ["C", 0.5, 0.3333, 0.3576], ["C", 0.6667, 0.6667, 0.3576], ["C", 0.8333, 0.0, 0.3576], ["C", 0.6667, 0.1667, 0.3576], ["C", 0.8333, 0.5, 0.3576], ["C", 0.0, 0.8333, 0.3576], ["C", 0.0, 0.3333, 0.3576], ["H", 0.1667, 0.6667, 0.3347], ["H", 0.3333, 0.0, 0.3347], ["H", 0.1667, 0.1667, 0.3347], ["H", 0.3333, 0.5, 0.3347], ["H", 0.5, 0.8333, 0.3347], ["H", 0.5, 0.3333, 0.3347], ["H", 0.6667, 0.6667, 0.3347], ["H", 0.8333, 0.0, 0.3347], ["H", 0.6667, 0.1667, 0.3347], ["H", 0.8333, 0.5, 0.3347], ["H", 0.0, 0.8333, 0.3347], ["H", 0.0, 0.3333, 0.3347], ["Si", 0.002, 0.4995, 0.0001], ["Si", 0.1638, 0.838, 0.9978], ["Si", 0.9983, 0.9947, 0.9973], ["Si", 0.1534, 0.3253, 0.9999], ["Si", 0.334, 0.6703, 0.001], ["Si", 0.3407, 0.1681, 0.0008], ["Si", 0.488, 0.5016, 0.9995], ["Si", 0.6653, 0.8359, 0.0005], ["Si", 0.4984, 0.9981, 0.0017], ["Si", 0.6665, 0.3302, 0.0017], ["Si", 0.8151, 0.6518, 0.9983], ["Si", 0.8286, 0.1642, 0.0012], ["C", 0.1662, 0.6714, 0.0121], ["C", 0.3308, 0.9976, 0.0138], ["C", 0.1663, 0.1633, 0.0115], ["C", 0.322, 0.4957, 0.0135], ["C", 0.4994, 0.833, 0.0149], ["C", 0.5011, 0.3396, 0.0133], ["C", 0.6589, 0.6658, 0.0128], ["C", 0.8359, 0.9998, 0.0131], ["C", 0.6635, 0.1646, 0.015], ["C", 0.8339, 0.4988, 0.0133], ["C", 0.9903, 0.8251, 0.011], ["C", 0.9937, 0.3307, 0.0144], ["Si", 0.1666, 0.6683, 0.0533], ["Si", 0.3326, 0.9988, 0.054], ["Si", 0.1664, 0.1658, 0.0531], ["Si", 0.331, 0.4988, 0.0538], ["Si", 0.5, 0.8332, 0.0545], ["Si", 0.5002, 0.3352, 0.0539], ["Si", 0.6653, 0.6667, 0.0536], ["Si", 0.8345, 0.9998, 0.0536], ["Si", 0.6663, 0.1664, 0.0546], ["Si", 0.8342, 0.5003, 0.0538], ["Si", 0.9976, 0.8311, 0.0527], ["Si", 0.9986, 0.3328, 0.0543], ["C", 0.1667, 0.5, 0.0673], ["C", 0.3333, 0.8333, 0.0673], ["C", 0.1667, 1.0, 0.0673], ["C", 0.3333, 0.3333, 0.0673], ["C", 0.5, 0.6667, 0.0673], ["C", 0.5, 0.1667, 0.0673], ["C", 0.6667, 0.5, 0.0673], ["C", 0.8333, 0.8333, 0.0673], ["C", 0.6667, 1.0, 0.0673], ["C", 0.8333, 0.3333, 0.0673], ["C", 0.0, 0.6667, 0.0673], ["C", 0.0, 0.1667, 0.0673], ["Si", 0.1667, 0.5, 0.1078], ["Si", 0.3333, 0.8333, 0.1078], ["Si", 0.1667, 1.0, 0.1078], ["Si", 0.3333, 0.3333, 0.1078], ["Si", 0.5, 0.6667, 0.1078], ["Si", 0.5, 0.1667, 0.1078], ["Si", 0.6667, 0.5, 0.1078], ["Si", 0.8333, 0.8333, 0.1078], ["Si", 0.6667, 1.0, 0.1078], ["Si", 0.8333, 0.3333, 0.1078], ["Si", 0.0, 0.6667, 0.1078], ["Si", 0.0, 0.1667, 0.1078], ["C", 0.1667, 0.6667, 0.1213], ["C", 0.3333, 0.0, 0.1213], ["C", 0.1667, 0.1667, 0.1213], ["C", 0.3333, 0.5, 0.1213], ["C", 0.5, 0.8333, 0.1213], ["C", 0.5, 0.3333, 0.1213], ["C", 0.6667, 0.6667, 0.1213], ["C", 0.8333, 0.0, 0.1213], ["C", 0.6667, 0.1667, 0.1213], ["C", 0.8333, 0.5, 0.1213], ["C", 0.0, 0.8333, 0.1213], ["C", 0.0, 0.3333, 0.1213], ["Si", 0.1667, 0.6667, 0.1617], ["Si", 0.3333, 0.0, 0.1617], ["Si", 0.1667, 0.1667, 0.1617], ["Si", 0.3333, 0.5, 0.1617], ["Si", 0.5, 0.8333, 0.1617], ["Si", 0.5, 0.3333, 0.1617], ["Si", 0.6667, 0.6667, 0.1617], ["Si", 0.8333, 0.0, 0.1617], ["Si", 0.6667, 0.1667, 0.1617], ["Si", 0.8333, 0.5, 0.1617], ["Si", 0.0, 0.8333, 0.1617], ["Si", 0.0, 0.3333, 0.1617], ["C", 1.0, 0.5, 0.1751], ["C", 0.1667, 0.8333, 0.1751], ["C", 0.0, 0.0, 0.1751], ["C", 0.1667, 0.3333, 0.1751], ["C", 0.3333, 0.6667, 0.1751], ["C", 0.3333, 0.1667, 0.1751], ["C", 0.5, 0.5, 0.1751], ["C", 0.6667, 0.8333, 0.1751], ["C", 0.5, 1.0, 0.1751], ["C", 0.6667, 0.3333, 0.1751], ["C", 0.8333, 0.6667, 0.1751], ["C", 0.8333, 0.1667, 0.1751], ["Si", 1.0, 0.5, 0.2156], ["Si", 0.1667, 0.8333, 0.2156], ["Si", 0.0, 0.0, 0.2156], ["Si", 0.1667, 0.3333, 0.2156], ["Si", 0.3333, 0.6667, 0.2156], ["Si", 0.3333, 0.1667, 0.2156], ["Si", 0.5, 0.5, 0.2156], ["Si", 0.6667, 0.8333, 0.2156], ["Si", 0.5, 1.0, 0.2156], ["Si", 0.6667, 0.3333, 0.2156], ["Si", 0.8333, 0.6667, 0.2156], ["Si", 0.8333, 0.1667, 0.2156], ["C", 0.1667, 0.6667, 0.2291], ["C", 0.3333, 0.0, 0.2291], ["C", 0.1667, 0.1667, 0.2291], ["C", 0.3333, 0.5, 0.2291], ["C", 0.5, 0.8333, 0.2291], ["C", 0.5, 0.3333, 0.2291], ["C", 0.6667, 0.6667, 0.2291], ["C", 0.8333, 0.0, 0.2291], ["C", 0.6667, 0.1667, 0.2291], ["C", 0.8333, 0.5, 0.2291], ["C", 0.0, 0.8333, 0.2291], ["C", 0.0, 0.3333, 0.2291], ["H", 0.1667, 0.6667, 0.252], ["H", 0.3333, 0.0, 0.252], ["H", 0.1667, 0.1667, 0.252], ["H", 0.3333, 0.5, 0.252], ["H", 0.5, 0.8333, 0.252], ["H", 0.5, 0.3333, 0.252], ["H", 0.6667, 0.6667, 0.252], ["H", 0.8333, 0.0, 0.252], ["H", 0.6667, 0.1667, 0.252], ["H", 0.8333, 0.5, 0.252], ["H", 0.0, 0.8333, 0.252], ["H", 0.0, 0.3333, 0.252], ["Si", 0.4153, 0.8962, 0.7029], ["O", 0.5668, 0.4691, 0.7911], ["O", 0.0537, 0.7146, 0.6626], ["Si", 0.4463, 0.7152, 0.8861], ["O", 0.4235, 0.0458, 0.7129], ["O", 0.7231, 0.9745, 0.6598], ["O", 0.433, 0.3592, 0.7266], ["O", 0.5426, 0.0093, 0.6218], ["O", 0.5733, 0.7086, 0.807], ["Tm", 0.3516, 0.4391, 0.76], ["O", 0.4625, 0.0963, 0.9162], ["O", 0.2659, 0.2104, 0.7887], ["Tm", 0.6823, 0.1702, 0.7231], ["Si", 0.6494, 0.6081, 0.8113], ["Tm", 0.3037, 0.1542, 0.6998], ["Si", 0.7387, 0.2161, 0.8556], ["O", 0.8049, 0.4896, 0.9221], ["O", 0.6733, 0.338, 0.6236], ["O", 0.5797, 0.9297, 0.7103], ["Si", 0.2892, 0.2862, 0.8224], ["Si", 0.2482, 0.5475, 0.8327], ["O", 0.6774, 0.3272, 0.967], ["Tm", 0.9002, 0.6988, 0.6998], ["O", 0.8715, 0.1797, 0.8564], ["O", 0.0516, 0.8551, 0.9123], ["O", 0.5947, 0.0811, 0.8692], ["O", 0.8999, 0.2538, 0.7106], ["O", 0.4172, 0.2654, 0.8329], ["O", 0.202, 0.8492, 0.6207], ["O", 0.4596, 0.5096, 0.9644], ["O", 0.8753, 0.8693, 0.7251], ["O", 0.0475, 0.9503, 0.8026], ["O", 0.8175, 0.4984, 0.6646], ["Si", 0.405, 0.1888, 0.9336], ["O", 0.0074, 0.984, 0.9618], ["O", 0.1616, 0.3425, 0.6219], ["O", 0.2647, 0.6934, 0.8173], ["O", 0.169, 0.8685, 0.9627], ["O", 0.6575, 0.7911, 0.6207], ["Si", 0.1515, 0.6945, 0.7327], ["O", 0.0787, 0.4231, 0.8348], ["O", 0.4812, 0.6586, 0.9159], ["O", 0.1809, 0.4087, 0.735], ["O", 0.5212, 0.9977, 0.9671], ["O", 0.9673, 0.3669, 0.9167], ["O", 0.964, 0.1172, 0.7527], ["O", 0.2099, 0.0006, 0.6674], ["Si", 0.0012, 0.2445, 0.8335], ["O", 0.697, 0.5808, 0.7238], ["Tm", 0.5602, 0.2631, 0.7981], ["Si", 0.9402, 0.8305, 0.8254], ["O", 0.3459, 0.8523, 0.6701], ["Si", 0.1142, 0.9542, 0.9406], ["O", 0.08, 0.1133, 0.7014], ["O", 0.7544, 0.5999, 0.9649], ["O", 0.6822, 0.1881, 0.6658], ["O", 0.0335, 0.534, 0.7211], ["O", 0.8108, 0.717, 0.8875], ["Si", 0.0082, 0.0296, 0.731], ["O", 0.6053, 0.7935, 0.8718], ["O", 0.2799, 0.2994, 0.6638], ["O", 0.6671, 0.8591, 0.9653], ["Tm", 0.6456, 0.7635, 0.7153], ["Si", 0.3948, 0.3072, 0.6403], ["O", 0.11, 0.305, 0.9655], ["O", 0.6618, 0.3433, 0.7008], ["Si", 0.6724, 0.8011, 0.6548], ["O", 0.5248, 0.3611, 0.929], ["O", 0.7359, 0.1578, 0.7659], ["Si", 0.9345, 0.5967, 0.64], ["Tm", 0.3081, 0.53, 0.6537], ["Si", 0.7179, 0.7429, 0.8633], ["Si", 0.5267, 0.0087, 0.8995], ["O", 0.8082, 0.1452, 0.966], ["O", 0.4673, 0.4639, 0.623], ["O", 0.0225, 0.4946, 0.9653], ["O", 0.1355, 0.2129, 0.8395], ["O", 0.095, 0.7981, 0.7218], ["O", 0.3294, 0.5953, 0.8636], ["O", 0.3108, 0.4524, 0.8133], ["Si", 0.5671, 0.7932, 0.7792], ["O", 0.0036, 0.026, 0.6233], ["O", 0.3382, 0.172, 0.6194], ["O", 0.1713, 0.6997, 0.7676], ["O", 0.8271, 0.6908, 0.8059], ["O", 0.932, 0.1715, 0.8033], ["O", 0.5223, 0.6929, 0.6723], ["Si", 0.0746, 0.4068, 0.9441], ["O", 0.4611, 0.8612, 0.7823], ["O", 0.2902, 0.9617, 0.7903], ["O", 0.8336, 0.8736, 0.8422], ["O", 0.3546, 0.6817, 0.9662], ["Si", 0.8381, 0.0969, 0.7747], ["O", 0.4051, 0.8396, 0.8933], ["Si", 0.6841, 0.4494, 0.9454], ["O", 0.0292, 0.8068, 0.8516], ["Si", 0.8977, 0.4537, 0.9004], ["O", 0.8582, 0.6656, 0.6209], ["O", 0.3827, 0.1678, 0.9678], ["O", 0.3289, 0.6643, 0.6208], ["Si", 0.6062, 0.4063, 0.7272], ["O", 0.8337, 0.1724, 0.6222], ["O", 0.2328, 0.1097, 0.9257], ["Si", 0.9778, 0.7496, 0.8851], ["Si", 0.6705, 0.3357, 0.6622], ["O", 0.6353, 0.5887, 0.8459], ["O", 0.1182, 0.4171, 0.679], ["O", 0.7316, 0.9183, 0.7737], ["Si", 0.6862, 0.0819, 0.6416], ["O", 0.7906, 0.3554, 0.8758], ["O", 0.6539, 0.0095, 0.9193], ["O", 0.9979, 0.5146, 0.6213], ["O", 0.7856, 0.7761, 0.6731], ["Si", 0.3871, 0.5832, 0.9442], ["Si", 0.0578, 0.3951, 0.712], ["Si", 0.1851, 0.0318, 0.782], ["O", 0.5023, 0.2996, 0.6635], ["Si", 0.2129, 0.8651, 0.6551], ["O", 0.6214, 0.3133, 0.7527], ["Si", 0.6643, 0.0025, 0.9533], ["Si", 0.293, 0.8031, 0.7901], ["O", 0.3129, 0.7467, 0.7204], ["Tm", 0.0405, 0.1786, 0.656], ["O", 0.7045, 0.2508, 0.8244], ["O", 0.2313, 0.4883, 0.9287], ["O", 0.1517, 0.0346, 0.7481], ["O", 0.5066, 0.673, 0.7533], ["O", 0.0085, 0.6146, 0.8878]]}, "definitions": "The barrier for holes is the channel's valence edge less the insulator's, and that for electrons is the insulator's conduction edge less the channel's. By our own rule, the glass's valence edge passes over one filled level for every 20 anions, which in oxides usually puts it 0.2 to 0.7 eV under the highest, and with nitrogen can put it further. Its conduction edge passes over up to as many empty levels that are spread over fewer than ten atoms.", "run_times": ["r²SCAN and HSE06 on the channel's crystal in our DFT code (8 atoms): 8 s on 16 vCPUs (Intel Xeon).", "melt, quench and vibrations of the glass with PET-MAD, 6 runs (116 atoms): 1,670 to 2,416 s each on 4 vCPUs (AMD EPYC, Intel Xeon).", "r²SCAN relaxation of the glass in our DFT code, 6 runs (116 atoms): 146 to 759 s each on 16 vCPUs (AMD EPYC, Intel Xeon).", "levels of the glass in our DFT code, once with HSE06 and twice with dielectric-dependent PBE0, 6 runs (116 atoms): 254 to 1,258 s each on 16 vCPUs (AMD EPYC, Intel Xeon).", "melt and quench of the insulator on the channel with PET-MAD, 10 runs (296 atoms): 1,083 to 3,422 s each on 16 vCPUs (AMD EPYC).", "r²SCAN relaxation of the stack in our DFT code, 10 runs (392 atoms): 172 to 1,094 s each on 16 vCPUs (AMD EPYC, Intel Xeon)."]}